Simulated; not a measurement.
{"formula": "Sc2HfGa", "space_group": "P4/mmm", "property": "plasma frequency and Fermi velocity", "method": {"name": "r²SCAN", "program": "The DFT code and BoltzTraP2 26.3.1", "known_error": "In our tests on 28 metals, its plasma frequencies missed the measured ones by 13% in the median and were mostly too high, most of all in the magnets Fe and FeSn, at 1.7 and 2.6 times the measured."}, "notes": ["BoltzTraP2 interpolated the bands from 544 irreducible k-points. The sums over the Fermi surface are at 300 K, without spin–orbit coupling. The plasma frequency is Drude's, unscreened. All electrons are taken to have one mean free path λ, which isn't calculated. Correlations that make electrons heavier are left out."], "values": {"plasma_frequency_eV": 3.86, "rms_fermi_velocity_1e5_m_per_s": 3.76, "resistivity_times_mean_free_path_1e-16_ohm_m2": 13.1, "lowest_plasma_frequency_eV": 2.76, "highest_plasma_frequency_eV": 4.31, "resistivity_times_mean_free_path_along_best_axis_1e-16_ohm_m2": 10.8, "resistivity_times_mean_free_path_along_worst_axis_1e-16_ohm_m2": 23.1}, "structure": {"cell": {"a": 3.231, "c": 8.037}, "sites": [["Sc", "2g", 0, 0, 0.2749], ["Hf", "1c", 0.5, 0.5, 0], ["Ga", "1d", 0.5, 0.5, 0.5]], "relaxed_in": "r²SCAN", "starting_structure": "a calculated one from the Alexandria database"}, "ground_state": {"method": "r²SCAN", "program": "dft", "energy_above_hull_meV_per_atom": 96, "magnetic_order": "none"}, "notes_on_the_results": {"notes": ["The plasma frequency is 4.31 eV in the ab plane and 2.76 along c, with a root mean square of 3.86. On their own k-mesh, these sums have 0.85 states per eV and atom at the Fermi level.", "The resistivity times λ is 10.8 × 10⁻¹⁶ Ω m² in the ab plane and 23.1 along c, with a harmonic mean of 13.1."]}, "run_times": {"this_property": ["r²SCAN single point with band energies, 5 runs (4 atoms, 576 k-points): from 7 s (bands at 92 k-points) to 17 s (bands at 320 k-points) on 4 vCPUs, summing to 57 s.", "BoltzTraP2, band interpolation and Boltzmann transport, 3 runs (4 atoms): from 3 s (4 bands, 92 irreducible k-points) to 4 s (5 bands, 544 irreducible k-points) on 4 vCPUs (Intel Xeon), summing to 10 s.", "Together these used 4.5 vCPU-minutes."]}}